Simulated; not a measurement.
{"formula": "Cs2TlRuF6", "space_group": "Fm-3m", "property": "magnetic ordering temperature, exchange couplings and magnons", "method": {"name": "r²SCAN fit to collinear orders' energies, with a classical Monte Carlo", "program": "The DFT code and UppASD 6.0.2", "known_error": "On insulators in our tests, it came within a quarter of the measured ordering temperature for 8 of 17, and was mostly too high."}, "notes": ["These values belong to the calculated collinear order, which may well not be the real one, and another order would have others.", "The couplings are from the energies of collinear orders, with the relaxed crystal held. 10 runs were made, in cells of up to 40 atoms. The k-meshes have 24 to 64 points. The order's distortion, which is averaged out of the structure, is left out of these runs too. It lowers the calculated order, so the model can understate that order's stability and its ordering temperature.", "The Curie–Weiss temperature is much rougher than an ordering temperature, and can have the wrong sign where couplings compete.", "With the same couplings, quantum spins S would have mean-field and Curie–Weiss temperatures (S + 1)/S times as large as these classical ones.", "The values leave out spin–orbit coupling.", "The remaining notes are on the crystal's structure and ground state.", "The magnetic orders were compared without spin–orbit coupling, which is strong on Ru, and can change which is lowest.", "r²SCAN can choose the wrong magnetic order, or give one to a crystal that really has none."], "caution": "Some of these results are doubtful; see the notes after them.", "structure": {"cell": {"a": 9.281}, "sites": [["Cs", "8c", 0.25, 0.25, 0.25], ["Tl", "4a", 0, 0, 0], ["Ru", "4b", 0.5, 0.5, 0.5], ["F", "24e", 0.2837, 0, 0]], "relaxed_in": "r²SCAN", "starting_structure": "a calculated one from the Materials Project"}, "values": {"curie_temperature_K": null}, "ground_state": {"method": "r²SCAN", "program": "dft", "energy_above_hull_meV_per_atom": 17, "magnetic_order": "ferromagnetic", "kind_of_order_is_decided_in_this_method": false}, "notes_on_the_results": {"notes": ["Those differ slightly, which adds to the error of any difference between the runs, and can by itself fail a check.", "The fit is too poor for any of the figures below to be given as a value. Such a misfit comes from couplings of more than two spins, from orbitals that are filled differently in different orders, or from longer couplings than could be fitted.", "They are fitted to E = −Σ J e·e over pairs of unit vectors, so a positive J favours parallel spins. There are 2 couplings, out to 9.3 Å, which take in those of longer bonds. Of the couplings, 1 is too small to tell from none, and taken as none. The fit misses the energies by 70 meV per spin, where those energies span 230 meV per spin. The spins are Ru 1.0 μB, by the orders' net moments.", "The chief couplings in meV, each with the first atom's number of such neighbours: Ru–Ru −7.35 (12 at 6.56 Å).", "All of one atom's couplings add up to: Ru −88.2 meV.", "Cooled in UppASD, the model ends in a spiral or canted state, 59 meV per spin below this order. In that state the Ru–Ru pairs at 6.56 Å that are parallel in this order have a mean cosine of −0.33. The gain is under twice what the fit misses its own energies by, so it doesn't show which state is really lower.", "In a classical Monte Carlo (UppASD) the cooled state orders at 39 K, against 114 K in mean field. That state isn't the collinear order that was calculated. In one direction its order has next to no stiffness, since its layers or chains are hardly coupled or since couplings cancel, and a lone layer or chain of such spins never quite orders. So the Monte Carlo's figure is only an estimate: the temperature at which the order spreads across the finite sample that was simulated, or across one of its layers. Whether and where the real crystal orders would depend on its anisotropy and on quantum fluctuations, which are left out. The Curie–Weiss temperature is −341 K for these classical spins.", "The remaining notes are on the crystal's structure and ground state.", "The magnetic order is undecided, since the lowest states are too close to rank with confidence.", "A distortion to a lower symmetry strains the crystal by up to 0.7% and shifts atoms by up to 0.03 Å, which is averaged out in the structure that is given.", "Without a U, the gap in r²SCAN of a compound with moments on an open d shell can be several times too narrow."]}, "run_times": {"this_property": ["r²SCAN single point, 2 runs (20 atoms, spin-polarised): 24 s (49 k-points) and 30 s (64 k-points) on 4 vCPUs (Intel Xeon).", "r²SCAN single point, 4 runs (40 atoms, spin-polarised): from 28 s (24 k-points) to 46 s (36 k-points) on 16 vCPUs (Intel Xeon), summing to 2.4 min.", "r²SCAN single point, 2 runs (40 atoms, 32 k-points, spin-polarised): 47 to 53 s each on 16 vCPUs (Intel Xeon).", "r²SCAN single point, 2 runs (20 atoms, spin-polarised): 46 s (49 k-points) and 95 s (64 k-points) on 4 vCPUs (Intel Xeon).", "UppASD, classical Heisenberg Monte Carlo temperature scan with the model's ground state (1 spin and 6 couplings per cell, supercells of some thousands of spins): 19 s on 16 vCPUs (Intel Xeon).", "Together these used 84 vCPU-minutes."]}}